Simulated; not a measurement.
{"formula": "La3Fe2O10", "space_group": "C2/m", "property": "phonon spectrum", "method": {"name": "harmonic phonons by finite displacements in r²SCAN+U", "program": "The DFT code for the forces and phonopy 4.13 for the interpolation, with our own scripts for the force constants and sums", "known_error": "In our tests on crystals that r²SCAN makes magnetic metals, the highest optical frequency at Γ, without any longitudinal shift, was typically 4% from the measured one and at worst 19% (12 crystals), but it gave a stable ferromagnet (hcp Co) a large imaginary mode in two programs."}, "notes": ["The force constants are from frozen waves at 6 distinct wavevectors, on a superlattice that is at least 10 Å across.", "The electrons are smeared by 0.15 eV, which weakens any anomaly that comes from the Fermi surface.", "The sums over the modes are given whether or not the crystal survives to each temperature, and leave out anharmonicity, thermal expansion, the electrons' part and the spins' part.", "The k-points can move a metal's low modes far: in our tests a denser mesh raised one by half in one metal, and made a large imaginary one real in another.", "An instability that the Fermi surface causes between the calculated wavevectors could be missed, as could a weak one to a uniform strain.", "The Debye temperature is that of a Debye spectrum with the same mean frequency, and can lie far from the usual one, which rests on the sound waves.", "The dispersion's lines are in the reciprocal axes of the conventional cell, and run from Γ up to the wave that doubles the primitive cell. A point with * is interpolated, which is least sure for the lowest branches, and can make a real mode imaginary.", "Wavevectors q are in the reciprocal axes of the conventional cell.", "The remaining notes are on the crystal's structure and ground state.", "r²SCAN+U can choose the wrong magnetic order, or give one to a crystal that really has none."], "caution": "Some of these results are doubtful; see the notes after them.", "structure": {"cell": {"a": 7.715, "b": 7.734, "c": 7.117, "beta": 114.9}, "sites": [["La", "2a", 0, 0, 0], ["La", "4h", 0, 0.2504, 0.5], ["Fe", "4i", 0.3525, 0, 0.8027], ["O", "4i", 0.0954, 0, 0.7213], ["O", "4i", 0.3212, 0, 0.5332], ["O", "4i", 0.3796, 0, 0.0768], ["O", "8j", 0.1505, 0.2623, 0.224]], "relaxed_in": "r²SCAN+U (U = 2.5 eV on Fe)", "starting_structure": "a guess, made by putting other elements into another crystal's structure, and relaxing or resizing it with learned potentials"}, "values": {"has_imaginary_modes": false, "highest_frequency_cm-1": 653, "optical_frequencies_at_gamma_cm-1": [72, 80, 82, 117, 118, 138, 154, 154, 156, 180, 194, 200, 214, 227, 231, 256, 268, 289, 295, 311, 313, 318, 371, 374, 397, 398, 406, 439, 440, 457, 464, 476, 485, 509, 512, 519, 534, 537, 547, 580, 593, 653], "frequencies_at_zone_boundary_cm-1": {"q = (1, 0, 0)": [35, 64, 65, 83, 88, 92, 97, 125, 149, 163, 164, 169, 188, 197, 213, 223, 246, 263, 263, 268, 284, 285, 309, 311, 326, 369, 369, 375, 409, 419, 426, 457, 458, 489, 492, 492, 514, 519, 527, 530, 563, 564, 580, 591, 599], "q = (1/2, 1/2, 0)": [46, 73, 78, 84, 89, 96, 106, 107, 129, 142, 161, 173, 178, 195, 213, 224, 238, 249, 254, 260, 280, 291, 296, 319, 334, 359, 380, 397, 412, 419, 428, 444, 456, 480, 482, 484, 495, 503, 504, 541, 549, 569, 590, 597, 633], "q = (1/2, 1/2, 1/2)": [53, 67, 67, 78, 86, 88, 102, 108, 133, 142, 170, 180, 184, 191, 205, 213, 234, 248, 254, 264, 286, 296, 301, 319, 332, 366, 370, 401, 414, 418, 426, 445, 451, 465, 479, 482, 492, 506, 523, 538, 544, 564, 605, 606, 625], "q = (0, 0, 1/2)": [60, 60, 61, 74, 75, 99, 100, 117, 133, 146, 162, 167, 167, 191, 193, 205, 220, 221, 268, 281, 281, 295, 306, 317, 335, 368, 369, 380, 412, 422, 429, 443, 462, 471, 474, 491, 495, 519, 524, 536, 537, 552, 567, 629, 630], "q = (1, 0, 1/2)": [63, 68, 71, 82, 91, 96, 107, 110, 131, 157, 158, 178, 194, 204, 218, 228, 243, 244, 249, 249, 281, 293, 305, 323, 353, 356, 376, 386, 418, 419, 422, 456, 464, 483, 483, 499, 504, 510, 530, 541, 559, 580, 581, 585, 595]}, "dispersion_cm-1": {"(ζ, 0, 0)": {"ζ = 0": [0, 0, 0, 72, 80, 82, 117, 118, 138, 154, 154, 156, 180, 194, 200, 214, 227, 231, 256, 268, 289, 295, 311, 313, 318, 371, 374, 397, 398, 406, 439, 440, 457, 464, 476, 485, 509, 512, 519, 534, 537, 547, 580, 593, 653], "ζ = 1/2*": [59, 61, 70, 80, 84, 98, 101, 125, 134, 142, 150, 180, 180, 205, 210, 222, 232, 239, 261, 266, 279, 286, 301, 321, 343, 355, 365, 381, 418, 421, 431, 450, 473, 475, 481, 486, 489, 517, 527, 534, 546, 558, 575, 591, 641], "ζ = 1": [35, 64, 65, 83, 88, 92, 97, 125, 149, 163, 164, 169, 188, 197, 213, 223, 246, 263, 263, 268, 284, 285, 309, 311, 326, 369, 369, 375, 409, 419, 426, 457, 458, 489, 492, 492, 514, 519, 527, 530, 563, 564, 580, 591, 599]}, "(0, ζ, 0)": {"ζ = 0": [0, 0, 0, 72, 80, 82, 117, 118, 138, 154, 154, 156, 180, 194, 200, 214, 227, 231, 256, 268, 289, 295, 311, 313, 318, 371, 374, 397, 398, 406, 439, 440, 457, 464, 476, 485, 509, 512, 519, 534, 537, 547, 580, 593, 653], "ζ = 1/2*": [40, 50, 63, 77, 99, 106, 114, 118, 124, 135, 164, 168, 176, 195, 199, 228, 232, 253, 254, 269, 292, 293, 299, 312, 321, 363, 388, 388, 409, 427, 429, 434, 462, 466, 483, 488, 492, 498, 524, 539, 563, 564, 581, 593, 631], "ζ = 1": [35, 64, 65, 83, 88, 92, 97, 125, 149, 163, 164, 169, 188, 197, 213, 223, 246, 263, 263, 268, 284, 285, 309, 311, 326, 369, 369, 375, 409, 419, 426, 457, 458, 489, 492, 492, 514, 519, 527, 530, 563, 564, 580, 591, 599]}, "(0, 0, ζ)": {"ζ = 0": [0, 0, 0, 72, 80, 82, 117, 118, 138, 154, 154, 156, 180, 194, 200, 214, 227, 231, 256, 268, 289, 295, 311, 313, 318, 371, 374, 397, 398, 406, 439, 440, 457, 464, 476, 485, 509, 512, 519, 534, 537, 547, 580, 593, 653], "ζ = 1/4*": [31, 44, 53, 76, 79, 79, 113, 118, 143, 147, 149, 162, 178, 191, 193, 209, 225, 226, 269, 270, 285, 300, 304, 318, 323, 369, 372, 388, 407, 414, 434, 441, 458, 463, 478, 488, 504, 519, 520, 535, 536, 550, 572, 607, 647], "ζ = 1/2": [60, 60, 61, 74, 75, 99, 100, 117, 133, 146, 162, 167, 167, 191, 193, 205, 220, 221, 268, 281, 281, 295, 306, 317, 335, 368, 369, 380, 412, 422, 429, 443, 462, 471, 474, 491, 495, 519, 524, 536, 537, 552, 567, 629, 630]}}, "density_of_states": {"bin_width_cm-1": 40, "percent_of_modes": [1, 8, 9, 6, 8, 7, 7, 8, 3, 6, 7, 7, 9, 6, 5, 3, 0]}, "mean_frequency_cm-1": 318, "mean_frequency_by_element_cm-1": {"La": 111, "Fe": 298, "O": 385}, "debye_temperature_of_the_mean_frequency_K": 611, "widest_gap_cm-1": 0, "zero_point_energy_meV_per_atom": 59.2, "vibrational_free_energy_meV_per_atom": {"50 K": 59, "100 K": 57, "200 K": 46, "298 K": 27, "600 K": -68, "1000 K": -250}, "vibrational_entropy_J_per_K_mol_atoms": {"50 K": 2.0, "100 K": 6.1, "200 K": 14.7, "298 K": 22.0, "600 K": 37.4, "1000 K": 49.7}, "isochoric_heat_capacity_J_per_K_mol_atoms": {"50 K": 3.8, "100 K": 8.7, "200 K": 16.2, "298 K": 20.0, "600 K": 23.5, "1000 K": 24.4}, "isochoric_specific_heat_at_298_K_J_per_g_K": 0.435, "mean_on_site_force_constant_N_per_m": {"La": 133, "Fe": 365, "O": 159}, "rms_displacement_along_one_axis_at_298_K_Å": {"La": 0.091, "Fe": 0.07, "O": 0.091}, "rms_displacement_along_one_axis_at_0_K_Å": {"La": 0.037, "Fe": 0.038, "O": 0.059}, "rms_displacement_by_axis_at_298_K_Å": {"La": {"a": 0.097, "b": 0.082, "c": 0.087}, "Fe": {"a": 0.068, "b": 0.069, "c": 0.073}, "O": {"a": 0.091, "b": 0.089, "c": 0.093}}}, "ground_state": {"method": "r²SCAN+U", "program": "dft", "energy_above_hull_meV_per_atom": 134, "magnetic_order": "ferromagnetic"}, "notes_on_the_results": {"notes": ["The zone's boundary is listed only where a wave doubles the cell. The softest mode there has 83% of its kinetic energy on La. La moves furthest.", "The spectrum has no gap wider than 6 cm⁻¹.", "It's calculated as a metal, without LO–TO splitting, so if the real crystal has a gap, the top of each band of modes may be too low.", "The forces are those of its calculated ferromagnetic order at 0 K.", "The remaining notes are on the crystal's structure and ground state.", "The crystal comes out as a metal with its U, which suits insulators: a U favours moments, and an order of charges or orbitals that would open a gap can be missed."]}, "run_times": {"this_property": ["r²SCAN+U single point, 122 runs (spin-polarised): from 27 s (15 atoms, 256 k-points) to 3.0 min (30 atoms, 128 k-points) on 16 vCPUs, summing to 2.7 h.", "phonopy, phonon spectrum and thermal properties from given force constants (15 atoms): 3 s on 4 vCPUs (AMD EPYC).", "phonopy, phonon density of states from given force constants (15 atoms): 2 s on 4 vCPUs (AMD EPYC).", "phonopy, phonon dispersion from given force constants (15 atoms): 2 s on 4 vCPUs (AMD EPYC).", "Together these used 43 vCPU-hours."]}}